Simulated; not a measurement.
{"formula": "NbCo4Rh", "space_group": "F-43m", "property": "magnetic ground state among collinear orders", "method": {"name": "r²SCAN", "program": "dft", "known_error": "On metals of V to Ni other than oxides and halides in our tests, it told rightly whether a magnet has a net moment or is an antiferromagnet in 82 of 96, made strong magnets' net moments 14% too large on average, and gave moments to 13 of 22 that have no magnetic order. Its competing phases and elements may have used any of our builds. Put on one zero, their energies agreed within 0.13 meV per atom in nine of ten, but about one magnetic run in fifty ended in another state."}, "notes": ["The moments are spins alone, and a site's is that within a sphere whose radius is about 0.4 of its atom's shortest bond.", "Moments that are too large can reverse the polarisation's sign, as they do in iron.", "r²SCAN puts the magnetic metals Cr, Fe and Co too low in energy beside many of their compounds, so one that has been made can seem unstable, most of all where that element is among its competing phases.", "In our tests r²SCAN made most magnetic metals' net moments too large, a few by over half. A weak moment can be several times too large, and even a large one may not be real."], "caution": "Some of these results are doubtful; see the notes after them.", "structure": {"cell": {"a": 6.674}, "sites": [["Nb", "4a", 0, 0, 0], ["Co", "16e", 0.6249, 0.6249, 0.6249], ["Rh", "4c", 0.25, 0.25, 0.25]], "relaxed_in": "r²SCAN", "starting_structure": "a calculated one from the Alexandria database"}, "values": {"magnetic_order": "ferromagnetic", "kind_of_order_is_decided_in_this_method": true, "net_moment_μB_per_formula_unit": 7.24, "magnetisation_T": 1.14, "site_moments_μB": {"Nb": -0.41, "Co": 1.92, "Rh": 0.58}, "spin_polarisation_at_fermi_level_percent": -50, "list_of_orders": [{"order": "parallel spins", "energy_meV_per_magnetic_atom": 0}, {"order": "spins opposed in 1/4 of the Co–Co pairs at 2.36 Å and half at 4.09 Å", "energy_meV_per_magnetic_atom": 142}, {"order": "spins opposed in 1/3 of the Co–Co pairs at 2.36 Å and 2/3 at 4.09 Å", "energy_meV_per_magnetic_atom": 179}, {"order": "spins opposed in 2/3 of the Co–Co pairs at 2.36 Å and 1/3 at 4.09 Å (1.5 μB on Co)", "energy_meV_per_magnetic_atom": 275}]}, "ground_state": {"method": "r²SCAN", "program": "dft", "energy_above_hull_meV_per_atom": 8}, "notes_on_the_results": {"notes": ["By their coarse meshes of k-points, the list's energies can be several meV off.", "The polarisation is averaged over about 0.1 eV, and is negative since it favours the minority spin.", "The opposed moments on Nb are too small to count in the order's name, and over 0.5 μB they would make it ferrimagnetic.", "This is the lowest state found from nine collinear starts. The list's distances and energies, per Co, are from rougher runs with fewer k-points, on the structure relaxed from parallel spins. With the two compared states relaxed and with the full k-points, the best other state lies 114 meV per Co higher. The list leaves out further states, from +152 up."]}}